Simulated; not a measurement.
{"formula": "GeTe", "space_group": "Pnma", "property": "Seebeck coefficient against doping and temperature", "of": {"carriers": "electrons"}, "method": {"name": "Boltzmann equation at a constant relaxation time, on r²SCAN's bands with spin–orbit coupling and without rVV10", "program": "The DFT code and BoltzTraP2 26.3.1", "known_error": "In our tests on 18 doped crystals with gaps under 1 eV in r²SCAN, it missed 76 measured coefficients by 24 μV/K in the median, and nine in ten by under 100."}, "notes": ["BoltzTraP2 interpolated the bands from 655 k-points that symmetry leaves distinct, and misses further points near the edges by about 2 meV.", "Each mass is that of one parabolic band with as many electrons and the same conductivity or Seebeck coefficient. Those are of the electrons alone, and count the undoped crystal's own among them.", "The values without an axis are for grains of all orientations side by side.", "While one sign of carrier conducts, the coefficient depends on how the relaxation time changes with energy, and not on its length. The second set of values has scattering in proportion to the density of states, which in doped crystals missed measurements by more, nearly always falling short, and sometimes had the wrong sign.", "Doping only moves the Fermi level in the static crystal's bands, which is crude at 10²¹ per cm³. Phonon drag and polarons are left out, and whether the crystal can be so doped or so heated isn't calculated."], "caution": "Some of these results are doubtful; see the notes after them.", "structure": {"cell": {"a": 11.815, "b": 4.14, "c": 4.635}, "sites": [["Ge", "4c", 0.1299, 0.25, 0.0945], ["Te", "4c", 0.358, 0.25, 0.9925]], "relaxed_in": "r²SCAN+rVV10", "starting_structure": "a calculated one from the Materials Project"}, "values": {"net_doping_per_cm3": [1e+18, 1e+19, 1e+20, 1e+21], "seebeck_coefficient_microvolt_per_K": {"300 K": [-450, -260, -87, -30], "600 K": [-113, -287, -148, -58], "900 K": [-65, -147, -190, -82]}, "seebeck_coefficient_with_scattering_by_density_of_states_microvolt_per_K": {"300 K": [-411, -229, -69, 1], "600 K": [-71, -248, -116, 7], "900 K": [-64, -126, -141, 0]}, "seebeck_coefficient_by_axis_microvolt_per_K": {"a": {"300 K": [-455, -260, -86, -25], "600 K": [-389, -325, -147, -47], "900 K": [-319, -310, -191, -67]}, "b": {"300 K": [-426, -257, -83, -57], "600 K": [268, -115, -147, -103], "900 K": [254, 186, -177, -139]}, "c": {"300 K": [-400, -258, -97, -47], "600 K": [304, -53, -165, -96], "900 K": [241, 184, -187, -137]}}, "conductivity_over_relaxation_time_1e18_per_ohm_m_s": {"300 K": [0.11, 1.1, 11, 83], "600 K": [0.55, 1.2, 11, 81], "900 K": [2.3, 2.6, 10, 77]}, "conductivity_over_relaxation_time_by_axis_1e18_per_ohm_m_s": {"a": {"300 K": [0.3, 3.0, 29, 200], "600 K": [0.98, 3.1, 28, 190], "900 K": [3.8, 5.1, 26, 180]}, "b": {"300 K": [0.023, 0.23, 2.1, 24], "600 K": [0.31, 0.29, 2.0, 24], "900 K": [1.5, 1.2, 2.2, 25]}, "c": {"300 K": [0.019, 0.18, 1.7, 24], "600 K": [0.37, 0.28, 1.8, 25], "900 K": [1.6, 1.3, 2.1, 26]}}, "undoped_seebeck_coefficient_microvolt_per_K": {"300 K": -67, "600 K": -51, "900 K": -54}, "undoped_seebeck_coefficient_with_scattering_by_density_of_states_microvolt_per_K": {"300 K": 79, "600 K": -17, "900 K": -56}, "undoped_seebeck_coefficient_by_axis_microvolt_per_K": {"a": {"300 K": -570, "600 K": -387, "900 K": -320}, "b": {"300 K": 419, "600 K": 304, "900 K": 260}, "c": {"300 K": 514, "600 K": 326, "900 K": 245}}, "undoped_conductivity_over_relaxation_time_1e18_per_ohm_m_s": {"300 K": 0.014, "600 K": 0.53, "900 K": 2.3}, "undoped_conductivity_over_relaxation_time_by_axis_1e18_per_ohm_m_s": {"a": {"300 K": 0.022, "600 K": 0.83, "900 K": 3.6}, "b": {"300 K": 0.0083, "600 K": 0.34, "900 K": 1.5}, "c": {"300 K": 0.012, "600 K": 0.42, "900 K": 1.6}}, "undoped_carriers_of_each_sign_per_cm3": {"300 K": 6.6e+16, "600 K": 2.7e+18, "900 K": 1.3e+19}, "fermi_level_above_the_conduction_band_bottom_eV": {"300 K": [-0.07, -0.01, 0.1, 0.45], "600 K": [-0.14, -0.07, 0.08, 0.44], "900 K": [-0.14, -0.11, 0.05, 0.41]}, "conductivity_mass_in_electron_masses": {"300 K": [0.25, 0.25, 0.26, 0.34], "600 K": [0.26, 0.26, 0.27, 0.35], "900 K": [0.27, 0.27, 0.28, 0.37]}, "seebeck_mass_in_electron_masses": {"300 K": [0.74, 0.74, 0.65, 1.0], "600 K": [0.68, 0.67, 0.64, 0.98], "900 K": [0.67, 0.67, 0.67, 0.96]}, "highest_power_factor_over_relaxation_time_1e10_W_per_m_K2_s": {"300 K": 9.9, "600 K": 27, "900 K": 52}, "doping_at_that_power_factor_per_cm3": {"300 K": 4e+19, "600 K": 1e+21, "900 K": 1e+21}, "seebeck_coefficient_at_that_power_factor_microvolt_per_K": {"300 K": -155, "600 K": -58, "900 K": -82}, "with_a_coefficient_of_at_least_100_microvolt_per_K": {"highest_power_factor_over_relaxation_time_1e10_W_per_m_K2_s": {"600 K": 23, "900 K": 47}, "doping_at_that_power_factor_per_cm3": {"600 K": 1e+20, "900 K": 5e+20}, "seebeck_coefficient_at_that_power_factor_microvolt_per_K": {"600 K": -150, "900 K": -101}}, "gap_of_these_bands_eV": 0.28}, "ground_state": {"method": "r²SCAN+rVV10", "program": "dft", "energy_above_hull_meV_per_atom": 57, "magnetic_order": "none"}, "notes_on_the_results": {"notes": ["The undoped crystal's own electrons and holes change the coefficient by 10 μV/K or more up to 10¹⁹ per cm³ at 600 K and up to 10¹⁹ at 900 K, and the second set's often at heavier doping and lower temperature too. Those values hang on the gap, and on giving electrons and holes the same relaxation time. r²SCAN usually makes a gap too narrow. HSE06 gives these bands a gap of 0.48 eV.", "The bands have a gap of 0.28 eV, against a gap of 0.32 eV without spin–orbit coupling.", "Within 0.3 eV of their bottom, the conduction bands have minima at a point near k = (0, 0, 0.11) (2 valleys). Here k is in the reciprocal axes of the conventional cell. Valleys with a barrier of under 15 meV between them count as one.", "The undoped values hang on the gap, and the coefficient above all on the assumption that electrons and holes have the same relaxation time. At 300 K the two sets disagree even in its sign, so the bands alone don't settle it. At 300 K they hold only for a perfect crystal, since a real one's defects can outnumber so few carriers.", "The highest power factor is sought among the dopings of 10¹⁷ to 10²¹ per cm³ that give the coefficient the carriers' own sign, and leave the Fermi level within 0.5 eV of the gap. At 600 and 900 K it is still rising at one of those limits. At 600 and 900 K its coefficient is under 100 μV/K in size, so the carriers' own conduction of heat would leave a poor thermoelectric.", "The remaining notes are on the crystal's structure and ground state.", "Started from a learned potential's guess instead, DFT relaxes the crystal into another form, with space group Pnma and 26.71 Å³ per atom, which is 15 meV per atom lower.", "The crystal lies 57 meV per atom above another structure of this formula, one from Alexandria in space group R-3m.", "Another structure of this formula, one from the Materials Project in space group R3m, lies 32 meV per atom below the crystal.", "In r²SCAN+rVV10, a gap as narrow as this crystal's is often half the real one, or less."]}, "run_times": {"this_property": ["r²SCAN single point, 2 runs (8 atoms): 10 s (36 k-points) and 14 s (168 k-points) on 4 vCPUs.", "r²SCAN single point with band energies (8 atoms, 100 k-points, bands at 125 k-points): 10 s on 16 vCPUs (AMD EPYC).", "r²SCAN single point with band energies, 2 runs (8 atoms, 100 k-points): 10 s (bands at 19 k-points) and 11 s (bands at 28 k-points) on 4 vCPUs (AMD EPYC).", "r²SCAN+SOC single point with band energies, 4 runs (8 atoms, 80 k-points): from 19 s (bands at 44 k-points) to 51 s (bands at 251 k-points) on 16 vCPUs (AMD EPYC), summing to 2.6 min.", "BoltzTraP2, band interpolation and Boltzmann transport (8 atoms, 10 bands, 655 irreducible k-points): 18 s on 4 vCPUs (AMD EPYC).", "BoltzTraP2, band interpolation and search for valleys (8 atoms, 10 bands, 655 irreducible k-points): 16 s on 4 vCPUs (AMD EPYC).", "Together these used 50 vCPU-minutes."]}}